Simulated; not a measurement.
{"formula": "VAl5", "space_group": "P6_322", "property": "relaxed structure and formation energy", "method": {"name": "r²SCAN", "program": "dft", "known_error": "On magnetic metals in our tests, it missed measured formation enthalpies by 0.08 eV per atom and volumes by 2% on average. Its competing phases and elements may have used one too. Put on one zero, their energies agreed within 0.13 meV per atom in nine of ten, but about one magnetic run in fifty ended in another state."}, "notes": ["A learned potential took the relaxation's first steps, and DFT finished it. No distortion of lower symmetry was looked for, except any that an order of spins or orbitals brings, so the crystal may be unstable against one.", "The hull is built from a list of measured and predicted phases of these elements, in the same method. Most of those were relaxed by a learned potential and then loosely by DFT, which in a few left the potential's cell as it was.", "In our tests the cohesive energies of 22 transition metals missed by 0.4 eV per atom on average, and a compound carries its elements' errors in proportion.", "The states at the Fermi level are averaged over about 0.1 eV.", "A label such as Al1 counts that element's sites, in the structure's order.", "The formation energy is relative to bcc V and fcc Al.", "Our list of phases has no other structure of this formula, so none was compared.", "r²SCAN can give a metal moments that are too large, or that the real one lacks, and can choose the wrong order."], "caution": "Some of these results are doubtful; see the notes after them.", "values": {"formation_energy_eV_per_atom": -0.174, "energy_above_hull_meV_per_atom": 50, "cohesive_energy_eV_per_atom": 3.95, "band_gap_eV": 0.0, "states_at_fermi_level_per_eV_per_atom": 0.47, "unenhanced_sommerfeld_coefficient_mJ_per_K2_per_mol_of_atoms": 1.1, "density_g_per_cm3": 3.41, "volume_Å3_per_atom": 15.1, "magnetic_order": "antiferromagnetic", "kind_of_order_is_decided_in_this_method": true, "net_moment_μB_per_formula_unit": 0.0, "dimensions_of_bonding": 3, "is_polar": false, "nearest_neighbours_Å": {"Al–Al": 2.74, "V–Al": 2.74}, "neighbours": {"V": "12 Al (6 at 2.74 and 6 at 2.81 Å) [cuboctahedron]", "Al1": "9 Al (6 at 2.76 and 3 at 2.81 Å) and 3 V at 2.81 Å [cuboctahedron]", "Al2": "9 Al (6 at 2.74 and 3 at 2.81 Å) and 3 V at 2.81 Å [cuboctahedron]", "Al3": "2 V at 2.74 Å and 10 Al at 2.74 to 2.85 Å [anticuboctahedron]"}, "lowest_mixture_of_other_formulas": [{"formula": "VAl3", "space_group": "I4/mmm", "share_of_atoms": 0.667, "formation_energy_eV_per_atom": -0.336, "structure_is_from": "the Materials Project"}, {"formula": "Al", "share_of_atoms": 0.333}], "energy_above_that_mixture_meV_per_atom": 50}, "structure": {"cell": {"a": 4.859, "c": 8.862}, "sites": [["V", "2c", "1/3", "2/3", 0.25], ["Al", "2b", 0, 0, 0.25], ["Al", "2d", "1/3", "2/3", 0.75], ["Al", "6g", 0.6616, 0, 0]], "relaxed_in": "r²SCAN", "before_relaxation": {"source": "a calculated one from the Alexandria database", "space_group": "P6_322", "cell": {"a": 4.894, "c": 8.874}, "sites": [["V", "2c", "1/3", "2/3", 0.25], ["Al", "2b", 0, 0, 0.25], ["Al", "2d", "1/3", "2/3", 0.75], ["Al", "6g", 0.6606, 0, 0]]}}, "notes_on_the_results": {"notes": ["The relaxed crystal is itself among the listed phases, one from Alexandria.", "In its magnetic order, a distortion strains the crystal by up to 0.7% and shifts atoms by up to 0.02 Å, which is averaged out in the structure that is given."]}, "run_times": {"relaxation_and_ground_state": ["The learned potential PET-OMat, first guess at the structure, which DFT may not use (12 atoms): 10 s on 4 vCPUs (AMD EPYC).", "r²SCAN single point, 4 runs (12 atoms): from 7 s (256 k-points, light settings) to 15 s (256 k-points, spin-polarised, light settings) on 4 vCPUs, summing to 43 s.", "r²SCAN single point, 7 runs (spin-polarised): from 9 s to 31 s (both of those: 24 atoms, 128 k-points, light settings) on 16 vCPUs, summing to 2.1 min.", "r²SCAN relaxation, 3 runs (spin-polarised): from 9 s (12 atoms, 320 k-points, 4 steps) to 47 s (24 atoms, 300 k-points, 6 steps) on 16 vCPUs, summing to 96 s.", "r²SCAN single point with band energies (24 atoms, 300 k-points, bands at 137 k-points, spin-polarised): 75 s on 16 vCPUs (AMD EPYC).", "Together these used 84 vCPU-minutes."]}}